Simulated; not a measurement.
{"formula": "YbBiO4", "space_group": "P2/c", "property": "electric field gradients and quadrupole couplings", "method": {"name": "r²SCAN", "program": "dft", "known_error": "In our tests on 74 crystals, none a known magnet or with a U, 83 quadrupole couplings lay typically 10% from the measured ones, but small ones can be far off, and in four salts with nearly degenerate d orbitals Fe's Mössbauer splittings were mostly 1.6 to 3 times too large."}, "notes": ["The gradients are for atoms at rest. Vzz is the tensor's principal value of largest size. A coupling is the size of eQVzz/h, for the isotope's tabulated quadrupole moment Q (Stone, IAEA, INDC(NDS)-0833, 2021, and for Bi arXiv:2503.19488). A site's number counts its element's sites in the structure's order. The gradients are calculated with harder PAW data than usual, which can change the gradients at elements other than Bi by about a tenth.", "Spin–orbit coupling is left out, which can move the gradients at and beside Yb and Bi. In our tests it moved some heavy elements' by next to nothing, and Bi's in Bi₂Se₃ by over half.", "The gradients are those of the magnetic state, whose order, uneven filling of the orbitals or slight distortion can give a site a gradient or an asymmetry that the structure's symmetry forbids. Where it makes a site's atoms differ, the largest is given. An NQR line leaves out the hyperfine field of that order, which would split it.", "The remaining notes are on the crystal's structure and ground state.", "r²SCAN binds trivalent Yb too weakly, by about 0.6 eV for each Yb atom beyond its usual error, and divalent YbCl₂ by 0.4, in our tests against measurement. It also puts Yb's filled 4f levels too high, which narrows the gap of a compound of divalent Yb or closes it.", "The ground state's two gaps alone don't show whether spin–orbit coupling has inverted the bands.", "Beside the open 4f shell of trivalent Ce, Eu or Yb, the gap in r²SCAN usually opens at the 4f levels, and was 4 to 8 times too narrow in our tests on five oxides.", "With spin–orbit coupling a gap in r²SCAN is usually too narrow, unless the bands are inverted, so it needn't be nearer the real one than the gap without.", "r²SCAN can choose the wrong magnetic order, or give one to a crystal that really has none."], "values": {"sites": {"Yb": {"Vzz_1e21_V_per_m2": null}, "Bi": {"Vzz_1e21_V_per_m2": -20.7, "asymmetry": 0.02, "Vzz_axis": "at 47° to its shortest bond (to O)", "isotope": "209Bi", "quadrupole_coupling_size_MHz": 211, "highest_NQR_line_MHz": 35.1}, "O1": {"Vzz_1e21_V_per_m2": 12.8, "asymmetry": 0.06, "isotope": "17O", "quadrupole_coupling_size_MHz": 7.92, "highest_NQR_line_MHz": 2.38}, "O2": {"Vzz_1e21_V_per_m2": 10.2, "asymmetry": 0.26, "isotope": "17O", "quadrupole_coupling_size_MHz": 6.29, "highest_NQR_line_MHz": 1.86}}}, "structure": {"cell": {"a": 5.208, "b": 5.421, "c": 5.402, "beta": 93.16}, "sites": [["Yb", "2e", 0, 0.2397, 0.25], ["Bi", "2f", 0.5, 0.7262, 0.25], ["O", "4g", 0.2433, 0.0505, 0.5603], ["O", "4g", 0.249, 0.4551, 0.973]], "relaxed_in": "r²SCAN", "starting_structure": "a guess, made by putting other elements into another crystal's structure, and relaxing or resizing it with learned potentials"}, "ground_state": {"method": "r²SCAN", "program": "dft", "energy_above_hull_meV_per_atom": 0, "magnetic_order": "antiferromagnetic"}, "notes_on_the_results": {"notes": ["In 10²¹ V/m², Vzz comes out as +5.78 (asymmetry 0.68) at Yb. That isn't given as a value, since the f shell may be partly filled, and this calculation can't be relied on for which of its orbitals are filled.", "By Löwdin's projections, Bi's p orbital along the axis of Vzz holds 0.55 electrons, and the two across it 0.54 each on average. These counts move charge from anions to cations, so they compare only between sites with like neighbours, and to about 0.03 electron. In our tests an imbalance of under 0.2 electron followed the gradient poorly."]}, "run_times": {"this_property": ["r²SCAN single point with electric field gradients (12 atoms, 250 k-points, spin-polarised, 800 eV cutoff): 95 s on 16 vCPUs (AMD EPYC).", "r²SCAN single point (12 atoms, 250 k-points, spin-polarised): 88 s on 16 vCPUs (AMD EPYC).", "Together these used 49 vCPU-minutes."]}}